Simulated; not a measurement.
{"formula": "Ga2SnTe", "space_group": "I-42d", "property": "surface energy and band edges", "of": {"face": "(1 0 1)", "termination": "half a plane of Ga, with Te at 0.69 Å beneath it as cut"}, "method": {"name": "r²SCAN+rVV10 on a slab, with HSE06 for the band edges that are marked so", "program": "dft", "known_error": "In our tests on ten faces, ionisation energies were on average 0.4 eV off in HSE06 and 0.8 in r²SCAN, and up to 1.1 and 1.7 too low (MgO), and seven faces' affinities 0.3 and 0.4 eV off on average, and up to 0.9 and 1.2; the surface energy is untested."}, "notes": ["The cut leaves half of one plane on each side, and a face that ends in a whole plane can have very different values.", "The cut breaks 7.0 Ga–Te (2.74 Å) and 2.3 Ga–Sn (2.61 Å) bonds per nm², for the two new faces together.", "The slab is bare and stoichiometric. A learned potential (PET-OMat) chose its cut and starting positions, from which r²SCAN+rVV10 relaxed it, with its middle held. A reconstruction may have been missed.", "The remaining notes are on the crystal's structure and ground state.", "The ground state's two gaps alone don't show whether spin–orbit coupling has inverted the bands.", "With spin–orbit coupling a gap in r²SCAN+rVV10 is usually too narrow, unless the bands are inverted, so it needn't be nearer the real one than the gap without."], "caution": "Some of these results are doubtful; see the notes after them.", "values": {"surface_energy_J_per_m2": 0.67, "ionisation_energy_eV": 4.58, "electron_affinity_eV": 4.2, "ionisation_energy_hse06_eV": 4.67, "electron_affinity_hse06_eV": 3.97, "gap_at_face_eV": 0.38, "tensile_surface_stress_averaged_over_directions_N_per_m": 1.4, "outer_atoms_move_out_from_slab_middle_A": {"Ga": -0.76}}, "structure": {"cell": {"a": 6.16, "c": 12.425}, "sites": [["Ga", "8d", 0.2319, 0.25, 0.125], ["Sn", "4a", 0, 0, 0], ["Te", "4b", 0, 0, 0.5]], "relaxed_in": "r²SCAN+rVV10", "starting_structure": "a calculated one from the Alexandria database", "slab": {"atoms": 64, "thickness_A": 22.1, "surface_cell": {"a": 6.16, "b": 13.87, "gamma": 90.0}}}, "ground_state": {"method": "r²SCAN+rVV10", "program": "dft", "energy_above_hull_meV_per_atom": 41, "magnetic_order": "none"}, "notes_on_the_results": {"notes": ["Those differ slightly, which adds to the error of any difference between the runs, and can by itself fail a check.", "Relaxing forms new Ga–Ga bonds of 2.75 Å.", "It moves Ga atoms by up to 1.7 Å, so the values are of a face that has rearranged, and may no longer end as it was cut.", "The values leave out spin–orbit coupling, which takes the crystal's gap from 0.38 to 0.21 eV, and can move both band edges. If it inverts the bands, the real face may have states that cross the gap.", "Another cut of this face gives 0.72 J/m², as the mean of its two sides.", "The remaining notes are on the crystal's structure and ground state.", "In r²SCAN+rVV10, a gap as narrow as this crystal's is often half the real one, or less."]}, "run_times": {"this_property": ["The learned potential PET-OMat, first guess at the structure, which DFT may not use (8 atoms): 7 s on 4 vCPUs (Intel Xeon).", "The learned potential PET-OMat, screening and relaxations of candidate slabs, 3 runs (at most 128 atoms): from 47 s (1 face) to 5.2 min (13 faces) on 16 vCPUs (AMD EPYC), summing to 7.2 min.", "r²SCAN+rVV10 relaxation in a fixed cell, 2 runs (24 atoms, cell with vacuum): 2.2 min (9 k-points, 5 steps) and 3.2 min (16 k-points, 7 steps) on 4 vCPUs (Intel Xeon).", "r²SCAN+rVV10 relaxation in a fixed cell, 2 runs (cell with vacuum): 5 s (40 atoms, 9 k-points, 6 steps) and 6 s (48 atoms, 6 k-points, 7 steps) on one H100 GPU.", "r²SCAN+rVV10 relaxation in a fixed cell (48 atoms, 15 k-points, cell with vacuum, 5 steps): 71 s on 16 vCPUs (AMD EPYC 9R45).", "r²SCAN+rVV10 single point, 7 runs: from 10 s (8 atoms, 128 k-points) to 2.6 min (16 atoms, 525 k-points) on 4 vCPUs, summing to 7.6 min.", "r²SCAN+rVV10 single point (48 atoms, 35 k-points, cell with vacuum): 2.4 min on 16 vCPUs (AMD EPYC).", "r²SCAN+rVV10 single point with band energies, 3 runs (cell with vacuum): from 66 s (32 atoms, 25 k-points, bands at 16 k-points) to 3.2 min (64 atoms, 15 k-points, bands at 14 k-points) on 16 vCPUs (Intel Xeon), summing to 6.1 min.", "HSE06 single point with band energies (8 atoms, 75 k-points, bands at 2 k-points): 25 s on 16 vCPUs (AMD EPYC).", "r²SCAN+rVV10 single point with band energies (8 atoms, 75 k-points, bands at 1 k-point): 9 s on 4 vCPUs (Intel Xeon Platinum 8488C).", "HSE06 single point (24 atoms, 9 k-points, cell with vacuum): 5.3 min on 16 vCPUs (AMD EPYC).", "r²SCAN+rVV10 relaxation in a fixed cell, 7 runs (cell with vacuum): from 59 s (24 atoms, 30 k-points, 4 steps) to 2.5 min (80 atoms, 15 k-points, 6 steps) on 16 vCPUs, summing to 13 min.", "r²SCAN+rVV10 single point, 16 runs: from 17 s (24 atoms, 12 k-points, cell with vacuum) to 8.2 min (80 atoms, 35 k-points, cell with vacuum) on 16 vCPUs (Intel Xeon), summing to 35 min.", "r²SCAN+rVV10 single point, 3 runs: from 49 s (8 atoms, 140 k-points) to 73 s (16 atoms, 105 k-points) on 4 vCPUs (Intel Xeon), summing to 2.9 min.", "HSE06 single point, 4 runs (cell with vacuum): from 64 s (24 atoms, 9 k-points) to 14 min (48 atoms, 6 k-points) on 16 vCPUs (Intel Xeon), summing to 28 min.", "Together these used 27 vCPU-hours and 12 s of an H100.", "These runs were for 6 cuts of its faces together."]}}